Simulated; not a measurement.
{"formula": "FeNi5Pt2", "space_group": "I4/mmm", "property": "Bader charges", "method": {"name": "r²SCAN, with Bader's analysis of the density", "program": "our DFT code", "known_error": "In our tests on over 100 crystals, our DFT code's and VASP's mean charges of an element differed by 0.01 e in the median, and by about 0.3 e at most, in perchlorates, where our DFT code's match a calculation with all the electrons."}, "notes": ["Sites are numbered by element in the order of the structure's list, and are given only where an element's atoms differ by 0.05 e or more.", "A Bader charge is not an oxidation state: in a salt it's usually smaller, and in an alloy it also counts how the atoms share the space.", "Our own script averages the atoms' charges, and gives any maximum of the density on a bond between two like atoms of a non-metal or metalloid to those atoms.", "Electrons between the atoms, as in an electride, count as an atom's unless the density has a maximum there.", "The values leave out spin–orbit coupling.", "The remaining notes are on the crystal's structure and ground state.", "r²SCAN puts the magnetic metals Cr, Fe and Co too low in energy beside many of their compounds, so one that has been made can seem unstable, most of all where that element is among its competing phases.", "r²SCAN can give a metal moments that are too large, or that the real one lacks, and can choose the wrong order."], "caution": "The crystal's structure or ground state is in some doubt; see the notes after the results.", "values": {"mean_charges_e": {"Fe": 0.53, "Ni": 0.06, "Pt": -0.41}, "charges_of_unlike_sites_e": {"Ni1": -0.11, "Ni2": 0.1}, "mean_basin_volumes_Å3": {"Fe": 10.5, "Ni": 10.9, "Pt": 15.9}}, "structure": {"cell": {"a": 3.71, "c": 14.017}, "sites": [["Fe", "2a", 0, 0, 0], ["Ni", "2b", 0, 0, 0.5], ["Ni", "8g", 0, 0.5, 0.116], ["Pt", "4e", 0, 0, 0.2535]], "relaxed_in": "r²SCAN", "starting_structure": "a calculated one from the Alexandria database"}, "ground_state": {"method": "r²SCAN", "program": "our DFT code", "energy_above_hull_meV_per_atom": 65, "magnetic_order": "ferromagnetic"}, "notes_on_the_results": {"notes": ["The remaining notes are on the crystal's structure and ground state.", "Another structure of this formula, one from Alexandria in space group Pbam, lies 63 meV per atom below the crystal."]}, "run_times": {"this_property": ["Our DFT code, r²SCAN single point with Bader charges (8 atoms, 1,125 k-points, spin-polarised): 1.7 min on 4 vCPUs (Intel Xeon)."]}}